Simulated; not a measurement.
{"formula": "PtCuZn6", "space_group": "R-3m", "property": "Bader charges", "method": {"name": "r²SCAN, with Bader's analysis of the density", "program": "our DFT code", "known_error": "In our tests on over 100 crystals, our DFT code's and VASP's mean charges of an element differed by 0.01 e in the median, and by about 0.3 e at most, in perchlorates, where our DFT code's match a calculation with all the electrons."}, "notes": ["Sites are numbered by element in the order of the structure's list, and are given only where an element's atoms differ by 0.05 e or more.", "A Bader charge is not an oxidation state: in a salt it's usually smaller, and in an alloy it also counts how the atoms share the space.", "Our own script averages the atoms' charges, and gives any maximum of the density on a bond between two like atoms of a non-metal or metalloid to those atoms.", "Electrons between the atoms, as in an electride, count as an atom's unless the density has a maximum there.", "The values leave out spin–orbit coupling."], "values": {"mean_charges_e": {"Pt": -1.14, "Cu": -0.27, "Zn": 0.24}, "charges_of_unlike_sites_e": {"Zn1": 0.18, "Zn2": 0.21, "Zn3": 0.32}, "mean_basin_volumes_Å3": {"Pt": 20.4, "Cu": 13.7, "Zn": 12.5}}, "structure": {"cell": {"a": 4.254, "c": 20.839}, "sites": [["Pt", "3a", 0, 0, 0], ["Cu", "3b", 0, 0, 0.5], ["Zn", "6c", 0, 0, 0.1276], ["Zn", "6c", 0, 0, 0.2508], ["Zn", "6c", 0, 0, 0.3779]], "relaxed_in": "r²SCAN", "starting_structure": "a calculated one from the Alexandria database"}, "ground_state": {"method": "r²SCAN", "program": "our DFT code", "energy_above_hull_meV_per_atom": 86, "magnetic_order": "none"}, "run_times": {"this_property": ["Our DFT code, r²SCAN single point with Bader charges (8 atoms, 864 k-points): 40 s on 4 vCPUs (Intel Xeon)."]}}